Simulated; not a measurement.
{"formula": "CoPt6Zn5", "space_group": "Immm", "property": "altermagnetism and spin splitting", "method": {"name": "r²SCAN", "program": "dft", "known_error": "Its classing of a given order agreed with a second analysis for all 137 antiferromagnets in our tests, so it is as sure as the calculated order and structure."}, "notes": ["In the calculated order, spins are parallel out to 4.02 Å, and opposed in all of the Co–Co pairs at 6.99 Å and in half at 7.24 Å. The real crystal's pattern can be another.", "The values leave out spin–orbit coupling.", "The remaining notes are on the crystal's structure and ground state.", "r²SCAN puts the magnetic metals Cr, Fe and Co too low in energy beside many of their compounds, so one that has been made can seem unstable, most of all where that element is among its competing phases.", "r²SCAN can give a metal moments that are too large, or that the real one lacks, and can choose the wrong order."], "values": {"is_altermagnet": false, "largest_spin_moment_within_a_sphere_μB": 2.22}, "structure": {"cell": {"a": 4.017, "b": 6.988, "c": 12.036}, "sites": [["Co", "2a", 0, 0, 0], ["Pt", "4h", 0, 0.2472, 0.5], ["Pt", "8l", 0, 0.2509, 0.1666], ["Zn", "2d", 0.5, 0, 0.5], ["Zn", "4i", 0, 0, 0.3318], ["Zn", "4j", 0.5, 0, 0.1618]], "relaxed_in": "r²SCAN", "starting_structure": "a calculated one from the Alexandria database"}, "ground_state": {"method": "r²SCAN", "program": "dft", "energy_above_hull_meV_per_atom": 15, "magnetic_order": "antiferromagnetic"}, "notes_on_the_results": {"notes": ["It isn't an altermagnet, since a translation takes one spin's atoms to the other's, which makes the two spins' bands the same at every k-point. None of the orders that were searched is one."]}}